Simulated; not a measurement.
{"formula": "Ag3TaO4", "space_group": "C2/c", "property": "electric field gradients and quadrupole couplings", "method": {"name": "r²SCAN", "program": "dft", "known_error": "In our tests on 74 crystals, 83 quadrupole couplings of various elements lay typically 10% from the measured ones, and within 25% four times in five, though small ones can be far off."}, "notes": ["The gradients are for atoms at rest. Vzz is the tensor's principal value of largest size. A coupling is the size of eQVzz/h, for the isotope's tabulated quadrupole moment Q (Stone, IAEA, INDC(NDS)-0833, 2021). A site's number counts its element's sites in the structure's order.", "Spin–orbit coupling is left out, which can move the gradients at and beside Ta. In our tests it moved some heavy elements' by next to nothing, and Bi's in Bi₂Se₃ by over half.", "The remaining notes are on the crystal's structure and ground state.", "r²SCAN puts Cu's and Ag's filled d levels too high, so such a compound's gap is typically 0.8 to 1.5 eV too narrow, and can close."], "caution": "Some of these results are doubtful; see the notes after them.", "structure": {"cell": {"a": 10.091, "b": 5.103, "c": 10.666, "beta": 115.65}, "sites": [["Ag", "4a", 0, 0, 0], ["Ag", "8f", 0.2304, 0.4526, 0.0875], ["Ta", "4e", 0, 0.5198, 0.25], ["O", "8f", 0.0866, 0.3093, 0.4085], ["O", "8f", 0.1389, 0.2704, 0.7289]], "relaxed_in": "r²SCAN", "starting_structure": "a calculated one from the Open Quantum Materials Database"}, "values": {"sites": {"Ag1": {"Vzz_1e21_V_per_m2": 15.1, "asymmetry": 0.69}, "Ag2": {"Vzz_1e21_V_per_m2": -12.1, "asymmetry": 0.14}, "Ta": {"Vzz_1e21_V_per_m2": 7.41, "asymmetry": 0.64, "isotope": "181Ta", "quadrupole_coupling_size_MHz": 568, "highest_NQR_line_MHz": 116}, "O1": {"Vzz_1e21_V_per_m2": -3.1, "asymmetry": 0.96, "Vzz_axis": "at 62° to its shortest bond (to Ta)", "isotope": "17O", "quadrupole_coupling_size_MHz": 1.92, "highest_NQR_line_MHz": 0.51}, "O2": {"Vzz_1e21_V_per_m2": 4.3, "asymmetry": 0.07, "Vzz_axis": "at 79° to its shortest bond (to Ta)", "isotope": "17O", "quadrupole_coupling_size_MHz": 2.66, "highest_NQR_line_MHz": 0.798}}}, "ground_state": {"method": "r²SCAN", "program": "dft", "energy_above_hull_meV_per_atom": 88, "magnetic_order": "none"}, "notes_on_the_results": {"notes": ["By Löwdin's projections, O1's p orbital along the axis of Vzz holds 1.72 electrons, and the two across it 1.65 each on average; O2's p orbital along the axis of Vzz holds 1.62 electrons, and the two across it 1.68 each on average. These counts move charge from anions to cations, so they compare only between sites with like neighbours, and to about 0.03 electron. In our tests an imbalance of under 0.2 electron followed the gradient poorly.", "Where the asymmetry is near 1, Vzz's sign and axis say little."]}, "run_times": {"this_property": ["r²SCAN single point with electric field gradients (16 atoms, 192 k-points): 12 s on 16 vCPUs (AMD EPYC).", "r²SCAN single point (16 atoms, 192 k-points): 14 s on 16 vCPUs (AMD EPYC).", "Together these used 6.9 vCPU-minutes."]}}